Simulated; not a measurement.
{"formula": "Ba3Ho2P4S16", "space_group": "Pbcn", "property": "the gap and the moments in a hybrid functional", "method": {"name": "a hybrid functional, starting from the crystal as relaxed in r²SCAN", "program": "dft", "settings": {"hybrid": "r2SCANh"}, "run_in": "r²SCANh", "as_run": ["The DFT code calculated the crystal as relaxed in r²SCAN, with no atom moved, in r²SCANh, which has 10% exact exchange at every range, with the rest of exchange and correlation from r²SCAN."], "in_general": "Bands and any moments are made self-consistent in the hybrid from the ground state's magnetic order, with atoms held and without spin–orbit coupling. The less a crystal screens, the more exact exchange it needs. In our tests against 125 nonmagnetic solids' measured gaps, HSE06 was mostly nearer where PBE0 gave under 5 eV, which averaged 0.5 too wide. PBE0 was nearer above. Beyond 6.5 eV both fell short. The DFT code gives the levels and the moments, and our own scripts find the band edges among them.", "caveats": ["The 4f electrons of Ho are held in the core, so these bands lack their levels, some of which may really lie inside a gap.", "Our PAW files hold the 4f electrons of Ho in the core, as those of a trivalent ion, so its 4f moments and levels are left out unless a method treats that shell by name."]}, "notes": ["The DFT code calculated the crystal as relaxed in r²SCAN, with no atom moved, in r²SCANh, which has 10% exact exchange at every range, with the rest of exchange and correlation from r²SCAN.", "The 4f electrons of Ho are held in the core, so these bands lack their levels, some of which may really lie inside a gap."], "structure": {"cell": {"a": 19.261, "b": 10.336, "c": 12.676}, "sites": [["Ba", "4c", 0, 0.1171, 0.25], ["Ba", "8d", 0.227, 0.2104, 0.6085], ["Ho", "8d", 0.0732, 0.3721, 0.8874], ["P", "8d", 0.1023, 0.4952, 0.1399], ["P", "8d", 0.131, 0.0638, 0.9514], ["S", "8d", 0.0163, 0.388, 0.0988], ["S", "8d", 0.0321, 0.1209, 0.915], ["S", "8d", 0.0683, 0.3207, 0.6701], ["S", "8d", 0.1471, 0.0705, 0.1123], ["S", "8d", 0.15, 0.1142, 0.3939], ["S", "8d", 0.1515, 0.434, 0.2697], ["S", "8d", 0.1669, 0.4951, 0.514], ["S", "8d", 0.1912, 0.2097, 0.8857]], "relaxed_in": "r²SCAN", "starting_structure": "a measured one from the Crystallography Open Database"}, "values": {"band_gap_by_r²SCANh_in_eV": 3.38}, "notes_on_the_results": {"notes": ["Band gap (r²SCANh): 3.38 eV, indirect, from Γ to a point near k = (0.02, 0.27, 0.26). At their nearest, the two edges' k-points lie 0.21 Å⁻¹ apart. The least direct gap is 3.39 eV, at a point near k = (0, 0, 0.17). r²SCAN's own gap is 2.74 eV, and its least direct gap is 2.76 eV. Here k is in the reciprocal axes of the conventional cell."]}, "run_times": {"this_calculation": ["r²SCANh single point with band energies (100 atoms, 2 k-points, bands at 2 k-points): 69 min on 32 vCPUs (AMD EPYC)."]}}